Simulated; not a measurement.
{"formula": "Rb2MnBr3Cl", "space_group": "Ama2", "property": "a calculation that gave no result", "of": {"calculation": "magnetocrystalline anisotropy", "settings": {"functional": "r2SCAN", "self-consistent": false}}, "method": {"name": "magnetocrystalline anisotropy, for the crystal as relaxed in r²SCAN+U+rVV10 (U = 1.7 eV on Mn)", "program": "dft"}, "notes": ["The remaining notes are on the crystal's structure and ground state.", "In our tests on five chlorides and bromides, the gap in r²SCAN with a U was up to 1.5 eV too narrow.", "r²SCAN+U+rVV10 can choose the wrong magnetic order, or give one to a crystal that really has none."], "caution": "The crystal's structure or ground state is in some doubt; see the notes after the results.", "structure": {"cell": {"a": 10.973, "b": 10.905, "c": 8.063}, "sites": [["Rb", "4a", 0, 0, 0], ["Rb", "4b", 0.25, 0.202, 0.4272], ["Mn", "4b", 0.25, 0.2861, 0.9366], ["Br", "4b", 0.25, 0.0782, 0.7981], ["Br", "8c", 0.0595, 0.2983, 0.1114], ["Cl", "4b", 0.25, 0.436, 0.7232]], "relaxed_in": "r²SCAN+U+rVV10 (U = 1.7 eV on Mn)", "starting_structure": "a calculated one, made by putting other elements into a structure from the Materials Project or the Crystallography Open Database and relaxing it with the learned potential PET-OMat"}, "ground_state": {"method": "r²SCAN+U+rVV10", "program": "dft", "energy_above_hull_meV_per_atom": 43, "magnetic_order": "ferromagnetic", "kind_of_order_is_decided_in_this_method": false}, "notes_on_the_results": {"notes": ["The anisotropy is not settled, since the spins' response to spin–orbit coupling comes out unstable in second variation. Self-consistent runs, which don't need that response, weren't made. An unstable response may be the method's fault, or the calculated collinear order may be no minimum.", "The remaining notes are on the crystal's structure and ground state.", "The magnetic order is undecided, since the lowest states are too close to rank with confidence.", "The gap depends on the order: in r²SCAN+U+rVV10 and on the same k-points, another state, with opposed spins and no net moment, has a gap that is 0.22 eV wider."]}, "run_times": {"this_calculation": ["r²SCAN single point with force-theorem magnetic anisotropy, stopped by an error, 3 runs (14 atoms, 32 k-points, spin-polarised): 99 s to 2.9 min each on 16 vCPUs (Intel Xeon), summing to 6.2 min.", "r²SCAN single point (14 atoms, 32 k-points, spin-polarised): 50 s on 4 vCPUs (Intel Xeon).", "pymatgen, Ewald sums of magnetic dipoles: 1 s on 4 vCPUs (Intel Xeon).", "Together these used 1.7 vCPU-hours."]}}